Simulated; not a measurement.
{"material": "amorphous SiO₂/largely crystalline HfO₂ with an oxide layer of 50% Sm and 50% Te", "family": "dipole layers between amorphous silica and largely crystalline hafnia", "design": {"dopant": "Sm", "codopant": "Te", "share": 50}, "added_cations_1e14_per_cm2": {"Sm": 3.63, "Te": 3.63}, "method": "Learned potentials made this structure. NEP89 quenched the two films, and PET-MAD relaxed them, and then, with every mass set to 25 u, melted the middle of the stack at 5000 K, held it at 3200 K for 4.5 ps, cooled it to 1400 K in 9 ps and then to 100 K, and relaxed it. r²SCAN in our DFT code at 500 eV (PAW, Γ point, dipole correction) then relaxed it for up to 12 steps, towards 0.12 eV/Å. Atoms tagged 0 stayed where the potentials put them, and those tagged 2 moved as one body. The undoped stacks' and crystalline oxides' values were calculated beforehand in our DFT code, with the same PAW files. A threshold shift is the vacuum step of a blank, which is the same stack with a layer of HfO₂, less this stack's. The learned potential is poor for open 4f shells, so it melted Y in place of Sm, and only the DFT relaxation tells the two apart. There Sm is trivalent, with its 4f electrons held in the core, so their levels are left out of the gap.", "check_against_measurements": "This method missed its check: for six elements, differences between mean shifts were 0.32 V off, where 0.25 was allowed and predicting no change gives 0.44. That supports a large change's direction, and not its size. The other quantities are unchecked. No measured shift was compared for Sm. No measured shift was compared for Te.", "limits": "There is no silicon channel, gate metal or fixed charge, and the layer was put at the interface by hand. The potentials have no explicit long-range electrostatics. PET-MAD's energies favour large dipoles more than r²SCAN's do, so it probably exaggerates differences between layers. The slab's free faces can set its gap. The melt's height is fixed by an assumed volume for each oxide, which the added thickness mostly repeats.", "note": "This is one small glass. Its step scatters from glass to glass by 0.6 to 1.2 V, depending on the layer, so only the mean of many is a prediction. A state's shares are as our DFT code divides it among the atoms, and another division would give other shares.", "caution": "Some of these results are doubtful; see the notes after them.", "zero_of_the_shifts": "The blank only adds HfO₂ to HfO₂, which should shift nothing, yet its vacuum step lies 0.26 ± 0.05 V from that of the stack with no layer, for an unknown cause. So the zero of these shifts is unsure by about that much, and those from the blank were mostly more negative than the measured ones.", "threshold_shift_of_all_cells_V": {"mean": -0.492, "standard_error": 0.078, "cells": 128, "mean_from_the_stack_with_no_layer": -0.228}, "r2SCAN": {"vacuum_step_hafnia_less_silica_eV": -1.98, "slab_gap_eV": 3.235, "highest_filled_state_shares": {"O": 0.96, "Si": 0.02, "Hf": 0.0, "Te": 0.01, "Sm": 0.01}, "lowest_empty_state_shares": {"O": 0.45, "Si": 0.0, "Hf": 0.11, "Te": 0.42, "Sm": 0.02}, "threshold_shift_V": 0.303, "largest_force_left_eV_per_angstrom": 0.257, "dopants": {"Sm": {"effective_coordination_number": 5.39, "oxygen_bond_angstrom": 2.336, "share_of_its_oxygens_on_Si": 0.53, "share_of_its_oxygens_on_Hf": 0.26}, "Te": {"effective_coordination_number": 3.02, "oxygen_bond_angstrom": 1.897, "share_of_its_oxygens_on_Si": 0.17, "share_of_its_oxygens_on_Hf": 0.5}}, "Si_O_Si_bridges": 41, "oxygens_on_one_Si": 14, "O_O_bonds": 0}, "structure_from_the_learned_potentials": {"cell_angstrom": [10.5, 10.5, 30.0], "elements": "O O O O Si O O Si Si Si O O Si O O O O Si Si O O O O O Si Si O Si O O O O O Si Si Si O Si Si Si Si O O O O O O Si O O O O O O O O O O Si Si Si O O Si O O Si O O O Si O O O Hf O O Hf O O O Hf O O Hf O Hf Hf O O O O Hf Hf Hf O O O Hf Hf O O O O O O O Hf Hf Hf Hf O O Hf Hf O O O O Hf O O Hf Hf O Hf O Hf O O O Hf O O O O O O Hf O O O O O O Te O Sm Sm O O Sm Te O O Te O O O O Te O O O Sm O", "tags": "0100101111100111011011101001101010000000011100100110101000010000011011102121121212222122211211122112222222111111122211111211211212121212222212111111111111111111111111", "positions_angstrom": [[6.782, 2.084, 7.579], [8.502, 8.678, 10.71], [2.41, 1.189, 8.376], [6.141, 0.869, 5.34], [2.742, 3.954, 13.799], [6.708, 7.78, 6.608], [6.063, 4.957, 12.186], [8.96, 10.016, 11.481], [0.126, 5.346, 9.929], [7.594, 2.262, 17.157], [5.227, 2.439, 11.991], [4.824, 8.987, 5.46], [7.979, 6.825, 7.026], [6.997, 2.978, 13.812], [4.434, 5.946, 10.269], [1.299, 6.255, 10.547], [10.348, 5.186, 8.261], [2.325, 0.568, 9.848], [8.294, 7.272, 9.957], [9.706, 1.882, 7.982], [1.245, 1.402, 10.713], [6.266, 5.209, 17.342], [9.233, 6.056, 10.427], [5.014, 4.557, 7.776], [4.757, 2.061, 10.521], [10.426, 5.354, 6.646], [1.465, 5.712, 6.194], [0.805, 2.709, 11.648], [2.055, 9.473, 9.506], [2.702, 5.34, 8.472], [0.25, 3.85, 10.629], [10.083, 3.88, 6.089], [2.172, 3.128, 12.479], [9.359, 0.531, 8.816], [7.016, 2.098, 5.966], [4.957, 0.007, 6.068], [5.346, 5.989, 5.518], [6.513, 0.741, 8.436], [1.21, 9.049, 8.1], [5.143, 7.518, 6.128], [9.977, 2.309, 6.435], [6.795, 6.824, 10.387], [8.061, 10.499, 12.691], [7.582, 6.008, 15.215], [9.336, 6.486, 6.15], [7.905, 10.429, 8.455], [4.882, 7.352, 12.318], [2.366, 6.455, 7.345], [0.948, 1.643, 6.1], [10.458, 9.544, 11.993], [6.036, 1.327, 9.843], [7.331, 5.355, 7.215], [2.433, 5.499, 13.512], [8.602, 1.874, 5.626], [4.141, 3.391, 9.796], [1.222, 7.476, 7.89], [6.362, 3.542, 5.566], [3.753, 7.246, 6.991], [2.174, 0.802, 6.78], [5.626, 6.302, 11.368], [5.979, 4.816, 6.496], [10.334, 9.829, 8.375], [5.356, 10.391, 7.665], [4.13, 4.898, 9.093], [1.809, 9.721, 6.752], [2.222, 9.512, 20.299], [5.759, 3.57, 13.021], [3.577, 0.885, 5.96], [9.226, 0.724, 10.404], [4.444, 3.768, 14.02], [7.721, 5.133, 16.581], [8.545, 7.534, 8.346], [7.648, 5.623, 22.834], [10.456, 9.113, 18.469], [2.397, 6.742, 23.131], [4.308, 9.974, 18.798], [2.148, 7.667, 17.625], [9.399, 1.49, 23.132], [5.987, 8.022, 16.674], [7.646, 8.149, 22.642], [2.046, 4.136, 20.09], [4.147, 4.158, 24.231], [4.138, 2.902, 22.648], [5.897, 8.115, 24.594], [2.396, 1.493, 23.132], [2.495, 7.05, 20.932], [5.899, 6.741, 23.126], [4.146, 9.407, 24.229], [2.4, 5.308, 24.66], [7.562, 9.998, 18.931], [4.793, 6.477, 15.003], [0.644, 8.148, 22.644], [7.499, 8.625, 20.591], [0.665, 2.784, 20.547], [5.961, 6.013, 19.209], [5.9, 5.306, 24.654], [0.645, 2.899, 22.65], [4.323, 7.277, 18.86], [4.039, 2.996, 20.449], [5.898, 1.491, 23.13], [9.398, 2.863, 24.602], [2.394, 8.115, 24.6], [5.897, 0.055, 24.657], [2.398, 0.057, 24.658], [4.146, 0.376, 22.838], [7.646, 2.899, 22.646], [5.844, 7.087, 20.998], [9.168, 5.813, 19.41], [7.75, 2.92, 20.512], [2.584, 5.851, 19.204], [4.209, 8.632, 20.498], [10.414, 10.406, 14.73], [8.982, 5.634, 17.444], [0.647, 9.404, 24.229], [7.648, 9.403, 24.227], [9.398, 0.054, 24.659], [8.324, 2.158, 18.656], [5.827, 9.771, 14.838], [7.616, 7.23, 19.124], [9.359, 0.303, 19.219], [9.462, 9.51, 20.731], [7.648, 0.374, 22.84], [4.007, 7.183, 16.734], [2.59, 0.531, 18.922], [9.396, 8.112, 24.597], [0.624, 8.176, 20.496], [3.551, 2.285, 18.618], [7.649, 4.157, 24.227], [5.885, 2.195, 20.827], [9.396, 5.306, 24.656], [7.326, 4.728, 19.92], [0.648, 4.155, 24.233], [9.666, 4.073, 20.307], [5.896, 2.866, 24.598], [4.438, 4.847, 19.903], [0.648, 0.372, 22.839], [0.649, 5.621, 22.84], [2.396, 2.866, 24.604], [9.399, 6.74, 23.127], [4.139, 8.151, 22.644], [9.319, 1.604, 20.983], [4.146, 5.625, 22.839], [4.227, 0.977, 16.06], [5.834, 9.62, 20.971], [0.628, 1.417, 19.077], [1.063, 10.428, 13.251], [2.486, 1.679, 20.979], [5.981, 10.351, 17.299], [2.588, 7.018, 12.079], [2.065, 8.797, 13.341], [6.017, 2.215, 17.444], [8.575, 1.516, 14.068], [4.035, 10.281, 14.626], [10.248, 2.142, 12.744], [3.708, 0.818, 10.625], [0.939, 8.885, 16.792], [0.604, 6.467, 19.285], [3.373, 8.854, 15.714], [7.982, 0.923, 16.338], [1.809, 10.485, 17.144], [6.364, 7.483, 14.774], [9.372, 7.022, 21.056], [2.352, 3.315, 15.224], [8.079, 3.555, 16.311], [4.088, 3.251, 16.508], [3.34, 5.33, 17.352]]}, "structure_after_r2SCAN": {"cell_angstrom": [10.5, 10.5, 30.0], "elements": "O O O O Si O O Si Si Si O O Si O O O O Si Si O O O O O Si Si O Si O O O O O Si Si Si O Si Si Si Si O O O O O O Si O O O O O O O O O O Si Si Si O O Si O O Si O O O Si O O O Hf O O Hf O O O Hf O O Hf O Hf Hf O O O O Hf Hf Hf O O O Hf Hf O O O O O O O Hf Hf Hf Hf O O Hf Hf O O O O Hf O O Hf Hf O Hf O Hf O O O Hf O O O O O O Hf O O O O O O Te O Sm Sm O O Sm Te O O Te O O O O Te O O O Sm O", "tags": "0100101111100111011011101001101010000000011100100110101000010000011011102121121212222122211211122112222222111111122211111211211212121212222212111111111111111111111111", "positions_angstrom": [[6.782, 2.084, 7.579], [8.823, 8.597, 10.714], [2.41, 1.189, 8.376], [6.141, 0.869, 5.34], [2.719, 4.26, 13.681], [6.708, 7.78, 6.608], [6.089, 5.161, 12.01], [9.14, 9.976, 11.472], [0.067, 5.385, 9.908], [7.931, 2.987, 16.943], [5.337, 2.534, 11.97], [4.824, 8.987, 5.46], [7.979, 6.825, 7.026], [6.97, 3.343, 13.801], [4.451, 6.055, 10.142], [1.152, 6.421, 10.465], [10.348, 5.186, 8.261], [2.348, 0.599, 9.856], [8.326, 7.282, 9.943], [9.706, 1.882, 7.982], [1.31, 1.471, 10.723], [6.587, 5.883, 17.162], [9.093, 5.939, 10.387], [5.014, 4.557, 7.776], [4.792, 2.094, 10.527], [10.426, 5.354, 6.646], [1.465, 5.712, 6.194], [0.838, 2.784, 11.625], [2.063, 9.492, 9.532], [2.702, 5.34, 8.472], [0.299, 3.91, 10.604], [10.083, 3.88, 6.089], [2.159, 3.244, 12.507], [9.359, 0.531, 8.816], [7.016, 2.098, 5.966], [4.957, 0.007, 6.068], [5.346, 5.989, 5.518], [6.513, 0.741, 8.436], [1.21, 9.049, 8.1], [5.143, 7.518, 6.128], [9.977, 2.309, 6.435], [6.771, 7.102, 10.338], [8.174, 10.369, 12.656], [7.832, 6.626, 14.929], [9.336, 6.486, 6.15], [7.905, 10.429, 8.455], [4.818, 7.557, 12.173], [2.366, 6.455, 7.345], [0.948, 1.643, 6.1], [10.68, 9.663, 12.008], [6.049, 1.339, 9.846], [7.331, 5.355, 7.215], [2.399, 5.757, 13.257], [8.602, 1.874, 5.626], [4.14, 3.421, 9.837], [1.222, 7.476, 7.89], [6.362, 3.542, 5.566], [3.753, 7.246, 6.991], [2.174, 0.802, 6.78], [5.58, 6.51, 11.244], [5.979, 4.816, 6.496], [10.334, 9.829, 8.375], [5.356, 10.391, 7.665], [4.13, 4.898, 9.093], [1.809, 9.721, 6.752], [2.413, 10.357, 19.904], [5.78, 3.823, 12.88], [3.577, 0.885, 5.96], [9.29, 0.709, 10.405], [4.425, 4.071, 13.782], [8.018, 5.822, 16.363], [8.545, 7.534, 8.346], [7.886, 6.496, 22.584], [10.624, 9.87, 18.272], [2.634, 7.616, 22.881], [4.489, 10.694, 18.493], [2.362, 8.398, 17.226], [9.636, 2.364, 22.882], [6.293, 8.605, 16.306], [7.884, 9.023, 22.392], [2.284, 4.915, 19.795], [4.384, 5.032, 23.981], [4.376, 3.775, 22.398], [6.134, 8.988, 24.344], [2.634, 2.367, 22.882], [2.753, 7.912, 20.675], [6.136, 7.614, 22.876], [4.384, 10.281, 23.979], [2.637, 6.182, 24.411], [7.812, 10.792, 18.758], [5.002, 6.808, 14.933], [0.881, 9.022, 22.395], [7.748, 9.431, 20.338], [0.922, 3.55, 20.267], [6.203, 6.793, 18.984], [6.138, 6.18, 24.404], [0.882, 3.773, 22.4], [4.574, 8.062, 18.559], [4.253, 3.744, 20.172], [6.135, 2.364, 22.881], [9.635, 3.737, 24.352], [2.632, 8.989, 24.35], [6.134, 0.928, 24.407], [2.636, 0.93, 24.408], [4.384, 1.25, 22.588], [7.884, 3.772, 22.396], [6.068, 7.9, 20.741], [9.421, 6.63, 19.173], [8.0, 3.766, 20.292], [2.81, 6.64, 18.972], [4.419, 9.446, 20.21], [10.363, 10.616, 14.722], [9.247, 6.425, 17.199], [0.884, 10.278, 23.979], [7.885, 10.277, 23.977], [9.635, 0.927, 24.409], [8.559, 3.0, 18.477], [6.324, 11.018, 14.693], [7.841, 8.04, 18.855], [9.591, 1.129, 18.955], [9.713, 10.37, 20.509], [7.885, 1.248, 22.59], [4.204, 7.918, 16.471], [2.775, 1.229, 18.356], [9.634, 8.986, 24.347], [0.846, 9.042, 20.244], [3.792, 2.99, 18.358], [7.886, 5.03, 23.977], [6.13, 3.021, 20.586], [9.634, 6.18, 24.406], [7.591, 5.591, 19.774], [0.885, 5.029, 23.984], [9.942, 4.893, 20.039], [6.134, 3.74, 24.349], [4.685, 5.613, 19.661], [0.885, 1.246, 22.589], [0.887, 6.494, 22.59], [2.633, 3.739, 24.354], [9.637, 7.613, 22.877], [4.376, 9.024, 22.394], [9.583, 2.442, 20.736], [4.384, 6.498, 22.589], [4.281, 1.69, 15.973], [6.046, 10.416, 20.674], [0.895, 2.187, 18.764], [1.138, 10.605, 13.352], [2.698, 2.516, 20.773], [6.263, 11.023, 17.09], [2.451, 7.418, 11.947], [1.953, 8.94, 13.71], [6.343, 2.877, 17.101], [8.448, 1.636, 13.959], [4.485, 11.21, 14.408], [10.269, 2.188, 12.683], [3.735, 0.851, 10.656], [0.877, 9.401, 16.536], [0.848, 7.316, 19.045], [4.102, 9.589, 15.304], [8.485, 1.586, 16.355], [1.894, 10.967, 16.671], [6.475, 7.894, 14.506], [9.583, 7.872, 20.798], [2.44, 3.866, 15.203], [8.411, 4.268, 16.086], [4.394, 4.083, 16.257], [3.552, 6.088, 17.163]]}, "notes_on_the_results": {"known_limit": "Where our DFT code holds a lanthanide's 4f shell in the core, it uses pslibrary's PAW files with an added f projector. That projector was set by agreement with VASP, so a repeat in VASP isn't wholly independent. "}, "run_times": ["melt and quench of 2 cells with the learned potential PET-MAD, 64 runs (166 atoms): 2,149 to 7,914 s each on 4 vCPUs (AMD EPYC, Intel Xeon).", "r²SCAN relaxation in our DFT code, 128 runs (166 atoms): 129 to 959 s each on 16 vCPUs (AMD EPYC, Intel Xeon).", "HSE06 single point in our DFT code, 4 runs (166 atoms): 522 to 1,186 s each on 16 vCPUs (AMD EPYC, Intel Xeon)."]}